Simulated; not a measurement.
{"formula": "Rb5KBr6", "space_group": "C2/m", "property": "Bader charges", "method": {"name": "r²SCAN+rVV10, with Bader's analysis of the density", "program": "our DFT code", "known_error": "In our tests on over 100 crystals, our DFT code's and VASP's mean charges of an element differed by 0.01 e in the median, and by about 0.3 e at most, in perchlorates, where our DFT code's match a calculation with all the electrons."}, "notes": ["A Bader charge is not an oxidation state: in a salt it's usually smaller, and in an alloy it also counts how the atoms share the space.", "Our own script averages the atoms' charges, and gives any maximum of the density on a bond between two like atoms of a non-metal or metalloid to those atoms.", "The remaining notes are on the crystal's structure and ground state.", "The gap of a halide in r²SCAN+rVV10 is typically 25 to 35% too narrow, by our tests."], "structure": {"cell": {"a": 8.326, "b": 14.419, "c": 8.324, "beta": 109.49}, "sites": [["Rb", "2a", 0, 0, 0], ["Rb", "4g", 0, 0.3314, 0], ["Rb", "4h", 0, 0.1662, 0.5], ["K", "2d", 0, 0.5, 0.5], ["Br", "4i", 0.2566, 0, 0.7465], ["Br", "8j", 0.2445, 0.3371, 0.7452]], "relaxed_in": "r²SCAN+rVV10", "starting_structure": "a calculated one from the Alexandria database"}, "values": {"mean_charges_e": {"Rb": 0.84, "K": 0.85, "Br": -0.84}, "mean_basin_volumes_Å3": {"Rb": 29.5, "K": 22.9, "Br": 48.9}}, "ground_state": {"method": "r²SCAN+rVV10", "program": "our DFT code", "energy_above_hull_meV_per_atom": 5, "magnetic_order": "none"}, "run_times": {"this_property": ["Our DFT code, r²SCAN+rVV10 single point with Bader charges (12 atoms, 100 k-points): 13 s on 16 vCPUs (AMD EPYC)."]}}